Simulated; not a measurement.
{"formula": "Cu2MgSiSe3S", "space_group": "Cm", "property": "point defect", "of": {"defect": "Al on Si's site"}, "method": {"name": "HSE06 supercell at one k-point, with the atoms held where r²SCAN left them after a search in PBEsol, and corrected for its size", "program": "VASP 6.6.1, with our DFT code for the band gap and the permittivities, and pydefect 0.10.1 for the correction", "known_error": "Only two deep acceptors' levels were checked, which were 0.06 and 0.13 eV deeper than measured."}, "notes": ["Charges from +1 to −1 were calculated, in a supercell of 48 atoms whose images lie 10.3 Å apart. There, at one mean-value k-point, away from Γ, VASP relaxed eight defect structures with PBEsol, and then, with r²SCAN, the best at each charge that the defect held. A relaxation stops, often at its first step in the second functional, once it is predicted to gain under 4 meV more in the first or 8 meV in the second, and that gain is counted. One that runs out of steps may have up to 50 meV left. The size correction (after Kumagai and Oba) uses a static permittivity of 8.8 to 9.1 by axis.", "Only the nearest neighbours are listed, so longer bonds may be left out.", "The remaining notes are on the crystal's structure and ground state.", "r²SCAN puts Cu's and Ag's filled d levels too high, so such a compound's gap is typically 0.6 to 1.1 eV too narrow, and can close."], "caution": "Some of these results are doubtful; see the notes after them.", "values": {"host_band_gap_eV": 2.22, "stable_charges": [0, -1], "transition_levels": [{"charges": "0/-1", "above_valence_band_eV": null, "below_conduction_band_eV": null}]}, "structure": {"cell": {"a": 7.922, "b": 7.937, "c": 6.629, "beta": 126.18}, "sites": [["Cu", "4b", 0, 0.2359, 0], ["Mg", "2a", 0.4812, 0, 0.4739], ["Si", "2a", 0.9988, 0, 0.4828], ["Se", "2a", 0.6395, 0, 0.2252], ["Se", "4b", 0.1235, 0.2298, 0.7423], ["S", "2a", 0.0955, 0, 0.2384]], "relaxed_in": "r²SCAN", "starting_structure": "a calculated one from the Open Quantum Materials Database"}, "ground_state": {"method": "r²SCAN", "program": "our DFT code", "energy_above_hull_meV_per_atom": 20, "magnetic_order": "none"}, "notes_on_the_results": {"notes": ["VASP then ran HSE06 on two of the defect's structures and on the perfect cell, with the atoms held. Those are the states that were stable in r²SCAN or might become so, and the hybrid hasn't tested any other charge. The valence-band top is the perfect cell's highest level, moved by r²SCAN's step from its k-point to the true top, and the gap of 2.2 eV is HSE06's by our DFT code.", "A carrier is widely spread in the hybrid. In so small a cell its exchange with itself and the size correction then make its level too deep, so that isn't settled. In our tests such acceptors came out 0.15 to 0.35 eV deeper than measured.", "As the Fermi level rises through the gap, the defect's charge goes from 0 to −1. (0/−1) isn't settled, and came out 0.25 eV above the valence-band top and 1.96 eV below the conduction-band bottom. No positive state was found to be stable in the gap.", "Counting from the valence-band top, the study from r²SCAN's energies, in the same gap, has (0/−1) shallow, about 0.14 eV from the valence-band top by a hydrogen-like model.", "At a charge of −1, it has 1 S at 2.26 Å and 3 Se at 2.37 Å, where Si had 1 S at 2.16 Å and 3 Se at 2.29 Å. At a charge of 0, with one unpaired electron, it has 1 S at 2.26 Å and 3 Se at 2.37 Å, where Si had 1 S at 2.16 Å and 3 Se at 2.29 Å.", "At a charge of 0 a carrier has a wide orbital, which in so small a cell gains up to 0.13 eV too much by exchange with itself, so it may be bound that much less."]}, "run_times": {"this_property": ["Our DFT code, r²SCAN single point (8 atoms, 60 k-points): 13 s on 4 vCPUs (AMD EPYC).", "Our DFT code, HSE06 single point with band energies (8 atoms, 100 k-points, bands at 3 k-points): 94 s on 16 vCPUs (AMD EPYC).", "Our DFT code, r²SCAN single point with band energies (8 atoms, 5×5×5 k-mesh, bands at 4 k-points): 16 s on 4 vCPUs (AMD EPYC).", "Our DFT code, r²SCAN DFPT Γ-point phonons, permittivity and Born charges with their ground state (8 atoms, 128 k-points, further k-points of its own for the field's response): 67 s on 16 vCPUs (AMD EPYC).", "pydefect, finite-size charge corrections, 8 runs: 2 s each on 4 vCPUs (AMD EPYC), summing to 16 s.", "Its runs, timed or not, include those on the perfect crystal, and the semilocal search for the defect's structures."]}}